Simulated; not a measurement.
{"step": "Si–H → bare Si + H on a nearby anion", "site": "a dangling bond on Si, backed by three C", "place": "0.9 Å into the 4H-SiC from interface 1, the Si face, (0001), of 4H-SiC under Al₂O₃", "stack": "Al₂O₃ on 4H-SiC(0001)", "series": ["the step X–H → bare X + H on a nearby anion (X is the site's own atom), at the dangling bonds in a stack of Al₂O₃ on 4H-SiC(0001)"], "model": "The clean cell has 285 atoms and is 11.1 × 11.1 Å in the plane. It repeats 12 Å of 4H-SiC and 12 Å of amorphous Al₂O₃, with no vacuum. The cell is a periodic stack of 12 Å of 4H-SiC(0001), at its own r²SCAN lattice in the plane, and 12 Å of amorphous Al₂O₃, of about 3.1 g/cm³. The channel's two faces have 13 Si–O, 7 C–Al, 6 C–O, 2 C–H and 2 Si–H bonds. The film has just enough oxygen to close every shell. The learned potentials NEP89 and PET-MAD melted the film and cooled it over about 90 ps, with restraints that kept the faces' chosen bonds, the layers and a small dipole, and kept it from crystallising. It was chosen from several such quenches for a clean gap and a weak field in the channel, in r²SCAN. r²SCAN made and undid 12 defects in it, to let it settle, and relaxed its atoms and its period. A real interface has many local structures, and this is only one model. The disorder of so small a cell leaves a built-in field of about 0.9 V/nm in the film, in HSE06, which shifts its levels with depth.", "method": "Plane-wave PAW DFT in our DFT code, with waves that fade out about a cutoff of 510 eV and end at 561, the one k-point (¼, ¼, ¼) and 0.01 eV of Gaussian smearing. A model of springs sketched routes for this step, with its possible partners and the sides from which they meet. PET-MAD and another learned potential followed those, and proposed 3 routes. The meta-GGA r²SCAN took a single point at each one's top, and relaxed the ends of the lowest 2, with all atoms free in a fixed lattice. It ran a climbing-image nudged elastic band of five inner images on 1 of them. The screened hybrid HSE06 then relaxed that route's ends and band again. The values in the double range-separated hybrid HISS are single points on HSE06's structures. The values in the GGA RPBE are single points on r²SCAN's structures. The periodic images of each stage's fitted dipole are removed by this study's own model of layered dielectrics. Every functional's start, top and end were solved with a search for lower electronic states. This is one step at one site of one model, and another mechanism can be lower. The energies have no vibrations, tunnelling or temperature.", "known_errors": "Against 10 measured activation energies of H₂'s reaction with dangling bonds and of the H's loss, with zero-point terms, HSE06 was 0.35 eV off on average (16% of their size). That missed our marks, but beat predicting no change between like cases. The others' mean misses were: HISS 0.36 eV (17%), r²SCAN 0.39 eV (18%). At the Si and Ge of a channel, its barriers counted from H₂ in the gas were on average 0.33 eV too low (21%), and its energies to free an H atom 0.48 eV too high (18%). Some of the measured barriers count from H₂ dissolved in the oxide, which could move that first error by 0.1 eV (6%) either way. Those are all in Si, SiGe, SiC or SiO₂, and no other material's, passivant's or step's energy was checked. In 162 cases drawn at random, a wider search from another seed found a top over 0.1 eV lower in r²SCAN for 11, by up to 1.05 eV (65% of its barrier). In 124 cases, VASP's r²SCAN barrier on the same structures differed by 0.01 eV on average (0.9%).", "conventions": "The reaction energy is the end's less the start's. Each is this route's own local minimum, with the reactants or the products side by side, and their lowest form can lie well under it. Atoms keep their numbers in the clean stack, but for added ones and the site's own H, which follow those, and z runs across the layers. Each near atom is given in one periodic image, so a bond may cross the cell's edge. An IAO charge is an atom's charge in our DFT code's intrinsic atomic orbitals.", "bonds_in_HSE06": {"broken": ["Si136–H286"], "formed": ["O223–Al273", "O226–H286"]}, "barrier_eV": {"HSE06": 2.35, "HISS": 2.62, "r²SCAN": 2.4, "RPBE": 2.24}, "reverse_barrier_eV": {"HSE06": 0.15, "HISS": 0.19, "r²SCAN": 0.06, "RPBE": 0.07}, "reaction_energy_eV": {"HSE06": 2.2, "HISS": 2.42, "r²SCAN": 2.34, "RPBE": 2.17}, "agreement_of_the_functionals": {"spread_of_the_barrier": "0.38 eV, or 16% of HSE06's barrier", "all_give_the_reaction_energy_one_sign": true}, "paths": {"HSE06": {"distance_along_it_angstrom": [0.0, 0.38, 0.84, 1.28, 1.7, 2.05, 2.49], "uncorrected_energy_eV": [0.0, 0.06, 0.45, 1.52, 2.37, 2.26, 2.22], "lengths_angstrom": {"Si136–H286": [1.48, 1.48, 1.52, 1.74, 2.1, 2.41, 2.68], "O223–Al273": [2.33, 2.21, 2.13, 2.08, 2.02, 1.97, 1.95], "O226–H286": [2.94, 2.75, 2.3, 1.75, 1.22, 1.03, 1.0]}}, "r²SCAN": {"distance_along_it_angstrom": [0.0, 0.39, 0.87, 1.32, 1.73, 1.99, 2.27], "uncorrected_energy_eV": [0.0, 0.06, 0.5, 1.67, 2.41, 2.37, 2.36], "lengths_angstrom": {"Si136–H286": [1.48, 1.48, 1.54, 1.79, 2.16, 2.39, 2.56], "O223–Al273": [2.41, 2.25, 2.15, 2.09, 2.02, 1.98, 1.97], "O226–H286": [2.93, 2.73, 2.27, 1.7, 1.19, 1.06, 1.02]}}}, "hydrogen's_vibrations_in_r²SCAN": {"moving_atoms_with_all_others_held": ["H286"], "harmonic_modes_per_cm": {"start": [779, 814, 2247], "top": ["803i", 1155, 1276], "end": [780, 1194, 2635]}, "zero_point_energy_to_add_eV": {"barrier": {"H": -0.087, "D": -0.062}, "reverse_barrier": {"H": -0.135, "D": -0.095}, "reaction_energy": {"H": 0.048, "D": 0.034}}}, "rates": {"about": "Estimates as (kT/h) exp(−barrier/kT), with any zero-point term above, and with no entropy or tunnelling. They are for atoms that already lie as at that end, so the supply of a reactant isn't in them. A barrier under 0.15 eV has none, nor has a path with no top between its ends, or an end that is held or that lies over a dip. The isotope ratio is from the harmonic partition functions of the modes above. An error of 0.1 eV is a factor of 18 at 125 °C, and of 6 at 400 °C.", "forward at 125 °C": {"log10_per_second": {"HSE06": -15.7, "HISS": -19.1, "r²SCAN": -16.4, "RPBE": -14.3}, "spread_in_decades": 4.8, "rate_over_that_with_D_for_every_moving_H": 2.3}, "forward at 400 °C": {"log10_per_second": {"HSE06": -3.8, "HISS": -5.8, "r²SCAN": -4.2, "RPBE": -3.0}, "spread_in_decades": 2.8, "rate_over_that_with_D_for_every_moving_H": 1.8}}, "electrons_in_HSE06": {"gap of 4H-SiC, eV": 3.13, "start": {"iao_charges": {"H286": -0.12, "Si136": 0.94, "O226": -0.92}}, "top": {"iao_charges": {"H286": 0.23, "Si136": 0.5, "O226": -0.81}, "localised orbitals over the valence edge of 4H-SiC": [{"eV": 0.73, "spin": "both", "filling": 1.0, "largest_shares": {"Si136": 0.28, "H286": 0.22, "O226": 0.09, "C122": 0.06}}]}, "end": {"iao_charges": {"H286": 0.37, "Si136": 0.37, "O226": -0.78}, "localised orbitals over the valence edge of 4H-SiC": [{"eV": 1.33, "spin": "both", "filling": 1.0, "largest_shares": {"Si136": 0.42, "H286": 0.1, "C121": 0.07}}]}}, "ends_in_HSE06": {"start": [{"atom": "H286", "bonds_angstrom": {"Si136": 1.476}}, {"atom": "Si136", "bonds_angstrom": {"H286": 1.476, "C121": 1.877, "C133": 1.879, "C122": 1.881}, "bond_angles_degrees": [106.3, 106.5, 110.0, 110.6, 111.4, 111.7]}, {"atom": "O226", "bonds_angstrom": {"Al200": 1.741, "Al273": 1.787}, "bond_angles_degrees": [114.3]}], "end": [{"atom": "H286", "bonds_angstrom": {"O226": 0.998}}, {"atom": "Si136", "bonds_angstrom": {"C121": 1.959, "C133": 1.97, "C122": 1.975}, "bond_angles_degrees": [103.0, 103.3, 104.1]}, {"atom": "O226", "bonds_angstrom": {"H286": 0.998, "Al200": 1.815, "Al273": 1.96}, "bond_angles_degrees": [97.3, 100.6, 119.9]}]}, "near_atoms_in_HSE06_angstrom": {"start": {"H286": [-0.71, 0.11, -0.79], "O226": [0.81, 0.05, 1.73], "Si136": [-0.73, 0.15, -2.27], "Al200": [-0.5, 1.18, 1.9], "Al273": [0.3, -1.67, 1.71], "O152": [2.43, -0.44, -0.53], "O213": [-1.97, 1.0, 0.97], "O191": [-1.41, -1.58, 1.25], "Al264": [-2.74, -0.57, 0.58], "O153": [1.58, 2.41, -0.54], "C122": [0.99, 0.67, -2.81], "Al268": [2.83, 1.31, 0.38], "C121": [-1.15, -1.58, -2.85], "O189": [0.06, 2.93, 1.79], "O238": [1.94, -2.56, 1.43], "Si140": [0.13, -2.81, -2.21], "O165": [-2.8, -1.96, -0.63], "C133": [-2.03, 1.38, -2.85], "O232": [-1.35, 0.78, 3.48], "O182": [-0.2, -2.03, 3.46], "Si148": [-1.62, 3.12, -2.22], "O223": [-0.3, -3.91, 1.61], "Si150": [-2.88, -2.04, -2.26], "Si145": [-3.75, 0.9, -2.27], "Si107": [0.99, 0.67, -4.72], "Si106": [-1.16, -1.57, -4.73], "Si118": [-2.02, 1.39, -4.73]}, "top, those over 0.1 Å from the start": {"H286": [0.0, 0.0, 0.0], "O226": [0.44, -0.03, 1.14], "Si136": [-0.68, 0.14, -1.99], "Al200": [-0.64, 1.22, 1.8], "Al273": [0.14, -1.86, 1.56], "O213": [-2.14, 1.05, 0.97], "O191": [-1.61, -1.63, 1.31]}, "end, those over 0.1 Å from the start": {"H286": [0.47, -0.01, 0.39], "O226": [0.56, -0.02, 1.38], "Si136": [-0.75, 0.13, -1.99], "Al200": [-0.64, 1.25, 1.85], "Al273": [0.15, -1.92, 1.66], "O213": [-2.11, 1.08, 1.0], "O191": [-1.55, -1.6, 1.27], "Al264": [-2.75, -0.51, 0.47], "Al268": [2.93, 1.42, 0.34], "O223": [-0.32, -3.81, 1.63]}}, "other_routes_in_r²SCAN": ["Its end relaxed to the start's bonds, or most of the way."], "run_times": ["r²SCAN relaxation in our DFT code (285 atoms): 49 s on 16 vCPUs (AMD EPYC).", "r²SCAN single point with a search for lower states in our DFT code, 4 runs (285 atoms): 80 to 171 s each on 16 vCPUs (AMD EPYC, AMD EPYC 9755).", "sketches of the reaction's routes from a model of springs: 4 s on 2 vCPUs (AMD EPYC).", "searches for saddles and their ends with a learned potential, and not DFT (285 atoms): 18 s on one shared H100.", "r²SCAN single point in our DFT code, 3 runs (285 atoms): 29 to 72 s each on 16 vCPUs (AMD EPYC, Intel Xeon).", "r²SCAN relaxation of a reaction's end in our DFT code, 4 runs (285 atoms): 49 to 165 s each on 16 vCPUs (AMD EPYC, Intel Xeon).", "search of the reaction's routes with the learned potential PET-MAD (285 atoms): 1,532 s on 16 vCPUs (AMD EPYC).", "r²SCAN elastic band in our DFT code (285 atoms): 1,023 s on 16 vCPUs (Intel Xeon).", "HSE06 relaxation in our DFT code (285 atoms): 221 s on 16 vCPUs (AMD EPYC).", "HSE06 single point with a search for lower states in our DFT code (285 atoms): 33 s on one H200.", "HSE06 relaxation of a reaction's end in our DFT code, 2 runs (285 atoms): 245 to 350 s each on 16 vCPUs (AMD EPYC, Intel Xeon).", "HSE06 elastic band in our DFT code (285 atoms): 2,695 s on 32 vCPUs (Intel Xeon).", "HSE06 single point with a search for lower states in our DFT code, 3 runs (285 atoms): 466 to 545 s each on 32 vCPUs (AMD EPYC).", "HISS single point with a search for lower states in our DFT code, 3 runs (285 atoms): 410 to 1,078 s each on 32 vCPUs (AMD EPYC, Intel Xeon).", "HISS single point with a search for lower states in our DFT code (285 atoms): 75 s on one H200.", "RPBE single point with a search for lower states in our DFT code, 4 runs (285 atoms): 56 to 185 s each on 16 vCPUs (AMD EPYC, Intel Xeon).", "r²SCAN displacements of hydrogen in our DFT code, 3 runs (285 atoms): 161 to 400 s each on 16 vCPUs (AMD EPYC, Intel Xeon)."]}